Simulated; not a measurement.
{"formula": "Mn2ZnC", "space_group": "P6_3/mmc", "property": "Bader charges", "method": {"name": "r²SCAN, with Bader's analysis of the density", "program": "our DFT code", "known_error": "In our tests on over 100 crystals, our DFT code's and VASP's mean charges of an element differed by 0.01 e in the median, and by about 0.3 e at most, in perchlorates, where our DFT code's match a calculation with all the electrons."}, "notes": ["A Bader charge is not an oxidation state: in a salt it's usually smaller, and in an alloy it also counts how the atoms share the space.", "Our own script averages the atoms' charges, and gives any maximum of the density on a bond between two like atoms of a non-metal or metalloid to those atoms.", "Electrons between the atoms, as in an electride, count as an atom's unless the density has a maximum there.", "The remaining notes are on the crystal's structure and ground state.", "r²SCAN can give a metal moments that are too large, or that the real one lacks, and can choose the wrong order."], "caution": "The crystal's structure or ground state is in some doubt; see the notes after the results.", "structure": {"cell": {"a": 2.872, "c": 12.804}, "sites": [["Mn", "4f", "1/3", "2/3", 0.5842], ["Zn", "2c", "1/3", "2/3", 0.25], ["C", "2a", 0, 0, 0]], "relaxed_in": "r²SCAN", "starting_structure": "a calculated one, made by putting other elements into a structure from the Materials Project or the Crystallography Open Database and relaxing it with the learned potential PET-OMat"}, "values": {"mean_charges_e": {"Mn": 0.82, "Zn": -0.27, "C": -1.38}, "mean_basin_volumes_Å3": {"Mn": 10.3, "Zn": 15.8, "C": 9.4}}, "ground_state": {"method": "r²SCAN", "program": "our DFT code", "energy_above_hull_meV_per_atom": 20, "magnetic_order": "antiferromagnetic", "kind_of_order_is_decided_in_this_method": false}, "notes_on_the_results": {"notes": ["The remaining notes are on the crystal's structure and ground state.", "The magnetic order is undecided, since the lowest states are too close to rank with confidence."]}, "run_times": {"this_property": ["Our DFT code, r²SCAN single point with Bader charges (8 atoms, 1,156 k-points, spin-polarised): 28 s on 16 vCPUs (AMD EPYC)."]}}